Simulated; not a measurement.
{"film": "amorphous Zr₂Al₂O₇", "guest": "V", "charge": "+3", "method": "Plane-wave PAW DFT in our DFT code, at Γ, in fixed periodic cells with one added atom of the guest. Many starts were proposed by a learned potential, and r²SCAN found every structure here, with a cutoff of 330 eV, coarse grids and a held total spin. Energies are single points at those structures, with a free spin and the program's search for lower electronic states, in r²SCAN, r²SCAN+rVV10 and PBEsol at 570 eV, and in HSE06 and DD-PBE0 at 510 eV. (The cutoffs are smooth, and the program's warnings quote their upper ends, 10% higher.) Another method may prefer another site, spin or path than r²SCAN's. DD-PBE0 is PBE0 with 1/ε∞ of exact exchange, here 0.26. A full shell with a wide gap was tested for a magnetic state only in r²SCAN. There is no spin–orbit coupling, and no thermal or zero-point term. A cell's highest filled and lowest empty Kohn–Sham levels are given where they lie at the guest, shifted for its images, which can put them outside the gap.", "cells": "The film is modelled by 6 periodic cells, with no surface, which were chosen from 8 for a low energy and a wide gap. First the learned potential PET-MAD-S 1.6 quenched them from the melt at a median rate of about 60 K/ps, with springs to keep hot anions from pairing. r²SCAN, in an earlier build of our DFT code, then aged each by keeping whichever of over 100 local disturbances lowered it, and r²SCAN+rVV10 relaxed it to zero stress. This record uses 2 of them.", "check_against_measurements": "This film and charge haven't been checked. In the method's main check, which it missed, singly charged ions' barriers in SiO₂ and As₂Se₃ were about a quarter too low. Six looser comparisons were from 56% too low to 31% too high, and four disputed or doubtful measurements were missed by factors of 2 to 9.", "known_errors": "Cells' barriers scatter by a median 21% of their mean. A missed chain leaves a barrier too high, and a missed site too low. Searched twice as hard from another seed, 11 barriers under 2.8 eV moved by a mean of 7% (37% at worst). Higher ones are usually too high: 11 moved by a mean of 12% (39% at worst), mostly downwards. The RPA, at r²SCAN's structures, differed from 113 full shells' barriers by a mean of 4%, and VASP's r²SCAN from 14 barriers by 1%. In cells four times as large, 9 barriers at charge +1 moved by a mean of 1.4%, and 3 other saddles weren't found again. Real films have rarer and deeper traps, and other defects, than a few small cells do.", "film_alone": {"atoms_in_a_cell": {"Al": 20, "O": 70, "Zr": 20}, "density_g_per_cm3": 4.74, "r²SCAN_permittivity_at_Γ_as_a_median_of_three_cells": {"static": 15.85, "optical": 3.91}, "gap_at_Γ_eV": {"r²SCAN": 4.27, "r²SCAN+rVV10": 4.26, "PBEsol": 3.74, "HSE06": 5.4, "DD-PBE0": 6.26}}, "definitions": "A cell's barrier is the highest top on the lowest chain of hops found that takes the guest from its lowest site to a site at least 10 Å away, and counts from the lowest site. The search, in r²SCAN, pulled the guest from the low sites in many directions, ran elastic bands between some of them, converged the saddles that mattered, and relaxed to both sides of each. The other methods were run only at the first site and r²SCAN's one or two highest tops, so they can miss their own highest. It's that atom's own barrier, with no field and no other defect. The charge is the whole cell's, and the barrier has no correction for its images. The film's strain energy is that of its atoms as they stand, with the guest taken away, over the untouched film. Its lasting change compares the last site with the first, each emptied and relaxed. Two of the film's atoms count as bonded up to 0.33 Å over their covalent radii's sum, unless both are Si, Ge, B or P and they share two or more N, O or C neighbours. A bond is listed as broken or made only if their distance also changes by over 0.5 Å, and a metal's contacts with metals, Si or Ge aren't listed.", "this_charge's_mean_energy_over_the_stablest_at_mid-gap_eV": {"r²SCAN": 0.0, "HSE06": 0.0}, "mean_barrier_eV": {"r²SCAN": 4.31, "r²SCAN+rVV10": 4.31, "PBEsol": 3.87, "HSE06": 4.37, "DD-PBE0": 4.4}, "methods_spread_percent_of_r²SCAN's": 12, "methods_agree_on_the_cells'_order": true, "rates": {"about": "log₁₀ of the rate a second of such a move, from each method's mean barrier, with an assumed prefactor of 10¹³ a second, no field, and the film and the charge unchanged. An error of 0.2 eV is 1.5 powers of ten at 400 °C.", "100 °C": {"r²SCAN": -45.2, "r²SCAN+rVV10": -45.2, "PBEsol": -39.3, "HSE06": -46.0, "DD-PBE0": -46.4, "r²SCAN's_slowest_and_fastest_cells": [-53.5, -36.9]}, "400 °C": {"r²SCAN": -19.3, "r²SCAN+rVV10": -19.3, "PBEsol": -16.0, "HSE06": -19.7, "DD-PBE0": -19.9, "r²SCAN's_slowest_and_fastest_cells": [-23.9, -14.7]}}, "by_cell": {"cell 1": {"search": "4 paths that a learned potential proposed, 162 pulls and 7 bands met 123 sites and 26 converged saddles, in 8,979 force calls, of which the last 5,048 gained little or nothing.", "barrier_eV": {"r²SCAN": 3.7, "r²SCAN+rVV10": 3.67, "PBEsol": 3.32, "HSE06": 3.85, "DD-PBE0": 3.87}, "r²SCAN": {"lowest_site": {"film's_bonds_changed": {"broken": {"Zr–O": 1}, "made": {"Al–O": 1, "Zr–O": 1}}, "neighbours_Å": "O 1.88, O 1.96, O 1.96, O 2.06, O 2.08, O 2.10", "guest's_Bader_charge_e": 1.87, "cell's_moment_μB": 2.0, "guest's_Hirshfeld_moment_μB": 1.67, "highest_filled_level": {"over_the_film's_valence_edge_eV": 1.37, "share_on_the_guest": 0.75}, "lowest_empty_level": {"over_the_film's_valence_edge_eV": 2.66, "share_on_the_guest": 0.71}, "film's_strain_energy_eV": 5.11, "atoms_within_3.6_Å_of_the_guest_xyz": "O -1.84 -0.40 -0.07; O 1.20 -1.53 -0.23; O -0.23 0.46 -1.89; O -0.06 -0.56 1.98; O -0.26 1.89 0.84; O 1.81 0.94 -0.47; Al 0.95 -1.95 1.48; Al 0.47 1.29 2.39; Zr 0.42 2.43 -1.35; Zr -2.26 0.64 -1.97; O 2.21 0.94 2.17; Zr -2.10 -2.09 1.45; O -1.66 2.58 -1.28; Zr 3.06 -0.79 -1.09; O -0.25 -3.16 1.40; O -0.21 -1.93 -3.00"}, "highest_top": {"distance_from_the_lowest_site_Å": 9.2, "film's_bonds_changed_since_then": {"broken": {"Al–O": 3, "Zr–O": 5}, "made": {"Al–O": 4, "Zr–O": 5}}, "neighbours_Å": "O 1.83, O 1.83, O 1.99, O 2.21, O 2.22, O 2.71", "guest's_Bader_charge_e": 1.83, "cell's_moment_μB": 2.0, "guest's_Hirshfeld_moment_μB": 1.68, "highest_filled_level": {"over_the_film's_valence_edge_eV": 0.95, "share_on_the_guest": 0.71}, "lowest_empty_level": {"over_the_film's_valence_edge_eV": 2.1, "share_on_the_guest": 0.55}, "film's_strain_energy_eV": 7.2, "atoms_within_3.6_Å_of_the_guest_xyz": "O 0.73 1.32 -1.03; O 1.29 -1.17 0.57; O -1.95 0.15 -0.37; O -0.37 0.36 2.15; O 0.27 -1.44 -1.67; Al 2.04 -1.33 -1.14; O -0.96 2.50 0.45; Zr -2.12 -0.74 1.58; O 2.03 1.29 1.71; Al -1.88 2.04 -1.05; Zr 1.23 2.70 0.50; Al -0.87 -2.85 -1.24; Al 1.06 -2.62 1.64; O -2.12 -2.52 0.26; O 0.08 -3.47 0.26; Al 2.01 1.61 -2.36; O -0.69 -2.39 2.45; O 2.44 -0.20 -2.57"}, "hops": [{"top_eV": 3.65, "neighbours_at_the_top_Å": "O 1.83, O 1.88, O 1.90, O 2.05, O 2.20, Al 2.30, O 2.50", "next_site_eV": 1.71, "neighbours_there_Å": "O 1.95, O 1.95, O 1.97, O 1.98, O 2.06, O 2.08", "guest_moves_Å": 3.8, "film's_largest_move_Å": 1.2, "lesser_sites_passed": 1}, {"top_eV": 2.49, "neighbours_at_the_top_Å": "O 1.94, O 1.96, O 1.96, O 1.97, O 1.97, O 2.60", "next_site_eV": 0.82, "neighbours_there_Å": "O 1.85, O 1.93, O 1.95, O 2.08, O 2.12, O 2.19", "guest_moves_Å": 0.7, "film's_largest_move_Å": 1.5, "lesser_sites_passed": 3}, {"top_eV": 2.47, "neighbours_at_the_top_Å": "O 1.94, O 1.96, O 2.01, O 2.03, O 2.18", "next_site_eV": 2.17, "neighbours_there_Å": "O 1.88, O 2.02, O 2.06, O 2.14, O 2.14, O 2.46", "guest_moves_Å": 2.0, "film's_largest_move_Å": 1.9}, {"top_eV": 2.56, "neighbours_at_the_top_Å": "O 1.86, O 1.91, O 1.99, O 2.27, O 2.60, O 2.73, O 2.77", "next_site_eV": 1.26, "neighbours_there_Å": "O 1.86, O 1.96, O 2.00, O 2.04, O 2.14, O 2.21", "guest_moves_Å": 1.8, "film's_largest_move_Å": 1.0}, {"top_eV": 3.7, "neighbours_at_the_top_Å": "O 1.83, O 1.83, O 1.99, O 2.21, O 2.22, O 2.71", "next_site_eV": 1.49, "neighbours_there_Å": "O 1.86, O 1.90, O 1.98, O 1.99, O 2.04, O 2.34, Zr 2.75", "guest_moves_Å": 3.8, "film's_largest_move_Å": 1.7, "lesser_sites_passed": 4}, {"top_eV": 3.63, "neighbours_at_the_top_Å": "O 1.84, O 1.88, O 1.89, O 2.03, O 2.32, O 2.60", "next_site_eV": 3.26, "neighbours_there_Å": "O 1.76, O 1.91, O 1.91, O 1.92, O 2.16", "guest_moves_Å": 1.9, "film's_largest_move_Å": 1.5}], "film's_bonds_changed_at_the_end": {"broken": {"Al–O": 2, "Zr–O": 6}, "made": {"Al–O": 1, "Zr–O": 8}}, "lasting_change_in_the_film_eV": 0.0}}, "cell 2": {"search": "8 paths that a learned potential proposed, 256 pulls and 13 bands met 167 sites and 41 converged saddles, in 11,735 force calls, of which the last 5,355 gained little or nothing.", "barrier_eV": {"r²SCAN": 4.93, "r²SCAN+rVV10": 4.94, "PBEsol": 4.43, "HSE06": 4.89, "DD-PBE0": 4.92}, "r²SCAN": {"lowest_site": {"film's_bonds_changed": {"broken": {"Al–O": 4, "Zr–O": 9}, "made": {"Al–O": 4, "Zr–O": 8}}, "neighbours_Å": "O 1.91, O 1.92, O 2.04, O 2.10, O 2.11, O 2.18", "guest's_Bader_charge_e": 1.94, "cell's_moment_μB": 2.0, "guest's_Hirshfeld_moment_μB": 1.78, "highest_filled_level": {"over_the_film's_valence_edge_eV": 1.53, "share_on_the_guest": 0.77}, "lowest_empty_level": {"over_the_film's_valence_edge_eV": 2.74, "share_on_the_guest": 0.73}, "film's_strain_energy_eV": 6.06, "atoms_within_3.6_Å_of_the_guest_xyz": "O -1.33 1.29 0.45; O 0.98 1.04 -1.28; O -0.62 -1.57 1.14; O 1.16 0.22 1.74; O 1.68 -1.23 -0.34; O -1.46 -0.12 -1.62; Al -2.51 1.06 -0.87; Zr 0.71 -2.92 0.43; Zr 2.73 0.09 -1.89; Zr 0.28 -1.22 3.14; Zr 3.15 -0.77 1.17; Zr -1.73 1.94 2.30; Al 1.34 2.65 -1.88; Al -1.25 -0.72 -3.23; O 3.27 1.23 0.55; Zr 1.95 2.10 2.12"}, "highest_top": {"distance_from_the_lowest_site_Å": 6.5, "film's_bonds_changed_since_then": {"broken": {"Al–O": 2, "Zr–O": 4}, "made": {"Al–O": 2, "Zr–O": 6}}, "neighbours_Å": "O 1.81, O 1.87, O 1.88, O 1.96, O 2.54", "guest's_Bader_charge_e": 1.85, "cell's_moment_μB": 2.0, "guest's_Hirshfeld_moment_μB": 1.65, "highest_filled_level": {"over_the_film's_valence_edge_eV": 1.29, "share_on_the_guest": 0.71}, "lowest_empty_level": {"over_the_film's_valence_edge_eV": 2.64, "share_on_the_guest": 0.67}, "film's_strain_energy_eV": 7.62, "atoms_within_3.6_Å_of_the_guest_xyz": "O 0.28 -0.83 -1.58; O -0.85 1.54 -0.65; O -0.58 -1.12 1.39; O 0.80 1.01 1.47; O 2.39 0.70 -0.50; Al -0.41 0.27 2.49; Zr 1.06 2.24 -1.10; O 2.23 -1.99 0.45; O -1.27 -2.60 -1.10; Al -1.27 -1.26 -2.57; Al 2.51 1.44 1.28; Zr 0.96 -2.85 -1.03; O -2.02 0.94 2.31; O -3.14 -1.00 0.19; Zr -1.91 -2.69 1.00; O 1.20 1.40 -2.95; O -2.63 -0.16 -2.37"}, "hops": [{"top_eV": 2.9, "neighbours_at_the_top_Å": "O 1.83, O 1.93, O 1.99, O 2.24, O 2.36, O 2.41", "next_site_eV": 2.37, "neighbours_there_Å": "O 1.92, O 1.93, O 1.98, O 2.00, O 2.22, O 2.50", "guest_moves_Å": 3.0, "film's_largest_move_Å": 1.0, "lesser_sites_passed": 4}, {"top_eV": 3.37, "neighbours_at_the_top_Å": "O 1.82, O 1.94, O 1.95, O 2.16, Al 2.38, O 2.43", "next_site_eV": 1.62, "neighbours_there_Å": "O 1.86, O 1.89, O 1.97, O 2.04, O 2.12, O 2.51", "guest_moves_Å": 3.1, "film's_largest_move_Å": 1.3, "lesser_sites_passed": 1}, {"top_eV": 3.84, "neighbours_at_the_top_Å": "O 1.75, O 1.91, O 1.95, O 2.38, O 2.73", "next_site_eV": 2.97, "neighbours_there_Å": "O 1.77, O 1.93, O 2.05, O 2.08, O 2.10", "guest_moves_Å": 2.0, "film's_largest_move_Å": 0.6}, {"top_eV": 4.08, "top_is": "the highest point of a pull or a band, as no saddle converged", "neighbours_at_the_top_Å": "O 1.79, O 1.86, O 2.06, O 2.10, O 2.58, O 2.62, O 2.65, O 2.77", "next_site_eV": 2.93, "neighbours_there_Å": "O 1.85, O 1.98, O 2.00, O 2.02, O 2.10, O 2.25", "guest_moves_Å": 0.3, "film's_largest_move_Å": 0.6}, {"top_eV": 4.93, "neighbours_at_the_top_Å": "O 1.81, O 1.87, O 1.88, O 1.96, O 2.54", "next_site_eV": 2.14, "neighbours_there_Å": "O 1.90, O 1.95, O 1.95, O 2.01, O 2.04, O 2.15", "guest_moves_Å": 3.8, "film's_largest_move_Å": 1.6, "lesser_sites_passed": 3}, {"top_eV": 4.54, "neighbours_at_the_top_Å": "O 1.83, O 1.95, O 1.99, O 2.03, O 2.25, O 2.66", "next_site_eV": 3.79, "neighbours_there_Å": "O 1.89, O 1.91, O 1.99, O 2.05, O 2.16, O 2.58", "guest_moves_Å": 3.5, "film's_largest_move_Å": 0.8, "lesser_sites_passed": 2}], "film's_bonds_changed_at_the_end": {"broken": {"Al–O": 7, "Zr–O": 3}, "made": {"Al–O": 7, "Zr–O": 6}}, "lasting_change_in_the_film_eV": 0.38}}}, "doubts": ["Some of these results are doubtful; see the notes after them."], "notes_on_the_results": {"doubts": ["In cell 1 the guest leaves the film damaged, so a lower way probably exists, which may be a collective one."]}, "run_times": ["further relaxations at one charge, in r²SCAN at the searches' cutoff, in our DFT code, 2 runs (111 atoms): 132 to 140 s each on one H100.", "a stretch of the search for hops, in r²SCAN at the searches' cutoff, in our DFT code, 4 runs (111 atoms): 858 to 1,891 s each on one H100.", "searches for saddles and their ends with a learned potential, and not DFT, 4 runs (111 atoms): 655 to 835 s each on one shared H100.", "saddles from proposed paths, in r²SCAN at the searches' cutoff, in our DFT code, 2 runs (111 atoms): 214 to 376 s each on one H100.", "single points in r²SCAN, with the search for lower states, in our DFT code, 8 runs (110 to 111 atoms): 110 to 802 s each on 8 vCPUs (AMD EPYC 9755).", "single points in r²SCAN, then r²SCAN+rVV10, then PBEsol, with the search for lower states, in our DFT code, 5 runs (111 atoms): 261 to 366 s each on 8 vCPUs (AMD EPYC 9755).", "single points in HSE06, then DD-PBE0, with the search for lower states, in our DFT code, 5 runs (111 atoms): 37 to 44 s each on one H100.", "relaxations of the film with the guest taken out, in r²SCAN at the searches' cutoff, in our DFT code, 2 runs (110 atoms): 184 to 304 s each on 4 vCPUs (AMD EPYC 9755).", "bands that could complete a lower chain, in r²SCAN at the searches' cutoff, in our DFT code (111 atoms): 116 s on one H100."]}